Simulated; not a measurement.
{"formula": "Se", "space_group": "C222_1", "property": "Raman spectrum", "method": {"name": "harmonic modes at Γ, from force constants by displacements in r²SCAN+rVV10, and Born charges and Raman tensors by perturbation theory in r²SCAN, with Placzek's formula for a powder's areas at 532 nm and 300 K, off resonance", "program": "The DFT code, with our own scripts for the modes, their symmetries and their areas", "known_error": "In our tests on 40 insulators, half of 110 measured Raman lines were met within 1.4%, and nine in ten within 7%; the line of largest area was the one that is measured strongest in 8 of 10 crystals (whose spectra we took from memory), and no efficiency was set against a measured one."}, "notes": ["Strongest means of largest area. Widths aren't calculated, and a narrow line may stand taller.", "Only a few kinds of bond are examined in naming a mode's motion, so it may also stretch others.", "Polar modes are given at their transverse frequencies, with only the Raman area that is scattered within about 15 cm⁻¹ of those. Their longitudinal and oblique waves scatter at other frequencies, and are left out of the lines, the total and the shares.", "Stability away from Γ wasn't calculated.", "The remaining notes are on the crystal's structure and ground state.", "The crystal's relaxation began in space group C2 with 4 atoms in the primitive cell, and ended within 0.03 Å of the higher symmetry of space group C222_1.", "The gap in r²SCAN+rVV10 is typically 20 to 30% too narrow, by our tests."], "caution": "Some of these results are doubtful; see the notes after them.", "values": {"lines_allowed_by_symmetry": 9, "strongest_line_cm-1": 185, "strongest_line_percent_of_area": 40, "strongest_line_efficiency_1e-9_per_cm_per_sr": 28000, "total_efficiency_1e-9_per_cm_per_sr": 69000, "lines": [{"frequency_cm-1": 56, "symmetry": "B1", "area_percent_of_strongest": 1}, {"frequency_cm-1": 84, "symmetry": "A", "area_percent_of_strongest": 4}, {"frequency_cm-1": 105, "symmetry": "B3", "area_percent_of_strongest": 20}, {"frequency_cm-1": 127, "symmetry": "B2", "area_percent_of_strongest": 17}, {"frequency_cm-1": 139, "symmetry": "B1", "area_percent_of_strongest": 9}, {"frequency_cm-1": 185, "symmetry": "A", "area_percent_of_strongest": 100, "kinetic_energy_and_motion": "stretches Se–Se"}, {"frequency_cm-1": 213, "symmetry": "B3", "area_percent_of_strongest": 37, "kinetic_energy_and_motion": "stretches Se–Se"}, {"frequency_cm-1": 277, "symmetry": "A", "area_percent_of_strongest": 54, "kinetic_energy_and_motion": "stretches Se–Se"}, {"frequency_cm-1": 296, "symmetry": "B2", "area_percent_of_strongest": 4, "kinetic_energy_and_motion": "stretches Se–Se"}], "optical_modes_by_where_symmetry_allows_them": {"Raman": "3A", "Raman and infrared": "2B1 + 2B2 + 2B3"}, "mean_electronic_permittivity": 7.9}, "measured": ["Measured on Se (amorphous): electronic permittivity 6.6 (298 K)."], "structure": {"cell": {"a": 5.477, "b": 8.5, "c": 5.02}, "sites": [["Se", "8c", 0.1932, 0.1049, 0.1689]], "relaxed_in": "r²SCAN+rVV10", "starting_structure": "a calculated one from the Alexandria database"}, "ground_state": {"method": "r²SCAN+rVV10", "program": "dft", "energy_above_hull_meV_per_atom": 39, "magnetic_order": "none"}, "notes_on_the_results": {"notes": ["In the vibration at 185 cm⁻¹, with the largest move of an atom taken as 0.1 Å, the first-order changes of length include −0.04 to +0.19 Å for Se–Se (2.27 to 2.46 Å long, and changing most at 2.46).", "With a least direct gap of only 1.67 eV in r²SCAN+rVV10, the Raman strengths are rough, and in our test a gap of 1.2 eV gave ZnO the wrong strongest line. They grow fast as a gap narrows, so any error in the gap shows in them, and a laser of 2.33 eV that is near the real gap, or above it, gives other strengths, by resonance.", "The remaining notes are on the crystal's structure and ground state.", "Another structure of this formula, a measured one (COD 9008579) in space group P3_221, lies 39 meV per atom below the crystal."]}, "run_times": {"this_property": ["r²SCAN+rVV10 finite-difference Γ-point phonons with their ground state (4 atoms, 128 k-points): 21 s on 16 vCPUs (Intel Xeon).", "r²SCAN DFPT permittivity and Born charges with their ground state (4 atoms, 128 k-points, 336-point k-mesh for the density and further k-points of its own for the field's response): 78 s on 4 vCPUs (Intel Xeon).", "r²SCAN DFPT Raman tensors and χ⁽²⁾ with their ground state (4 atoms, 5×5×5 k-mesh, 10×10×10 k-mesh for the density and further k-points of its own for the field's response): 3.4 min on 16 vCPUs (Intel Xeon).", "Together these used 65 vCPU-minutes."]}}